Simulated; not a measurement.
{"material": "amorphous Ga₄₃Sn₄₀Zn₁₇ oxide", "nominal_atomic_percent": {"Ga": 16.44, "O": 61.76, "Sn": 15.3, "Zn": 6.5}, "how_its_cells_were_made": "The learned potential PET-MAD-S 1.6 cooled 6 melts of about 98 atoms (starting temperature 3300 to 3500 K) at 72 to 77 K/ps, with its pressure corrected to DFT's, to 45% of their starting temperature, and then to 300 K in a few ps. VASP, in r²SCAN+rVV10 without spin, then relaxed each glass's atoms and volume at 0 K. Springs kept the hot anions from pairing. So fast a quench leaves more disorder than a real glass has, and the composition may really crystallise or unmix.", "cell": "Number 6 of 6. One cell's values scatter about the glass's.", "atoms_in_the_cell": {"Ga": 16, "O": 60, "Sn": 15, "Zn": 6}, "structure": {"method": "A learned potential's quench, last relaxed in r²SCAN+rVV10 by our DFT code.", "cubic_cell_side_angstrom": 10.596, "positions_angstrom": {"Ga": [[2.4, 3.66, 0.68], [3.72, 0.69, 10.45], [6.68, 4.48, 3.46], [8.4, 3.15, 8.75], [9.19, 4.4, 5.48], [8.24, 10.55, 4.81], [7.13, 2.28, 5.96], [6.6, 9.01, 7.0], [3.46, 8.03, 5.88], [8.92, 5.17, 0.83], [0.9, 7.91, 7.85], [2.05, 1.88, 5.48], [3.34, 9.16, 2.7], [8.78, 7.49, 4.56], [6.91, 7.21, 1.7], [5.81, 10.25, 1.65]], "O": [[7.55, 6.58, 3.37], [2.49, 9.98, 9.68], [2.43, 8.65, 4.44], [7.48, 7.8, 8.16], [10.45, 0.89, 0.91], [6.55, 0.8, 4.95], [1.7, 7.16, 9.36], [0.46, 6.95, 6.39], [2.5, 7.68, 1.56], [0.01, 5.8, 1.07], [10.52, 7.59, 3.77], [10.05, 8.82, 0.72], [0.12, 4.5, 4.62], [2.59, 8.8, 7.3], [9.34, 10.08, 3.35], [2.49, 3.49, 6.31], [4.2, 9.47, 0.86], [6.96, 2.32, 7.78], [5.6, 2.97, 2.86], [5.62, 5.95, 1.38], [1.54, 3.74, 9.62], [10.1, 9.56, 5.84], [7.12, 8.99, 1.92], [7.75, 2.08, 10.2], [3.63, 1.6, 8.78], [8.42, 6.16, 5.79], [10.43, 9.37, 8.6], [2.94, 2.33, 3.78], [0.86, 3.25, 1.65], [5.26, 8.04, 6.11], [8.06, 6.81, 0.32], [4.61, 10.59, 3.02], [9.79, 1.76, 8.69], [4.81, 7.2, 9.57], [2.9, 1.83, 0.99], [3.3, 5.23, 0.61], [3.04, 6.24, 5.83], [7.58, 8.79, 5.17], [7.01, 4.97, 8.92], [9.07, 4.18, 7.3], [0.74, 1.12, 4.34], [5.26, 2.94, 5.68], [8.92, 1.44, 5.78], [5.17, 3.45, 10.52], [7.28, 0.96, 2.06], [2.3, 5.44, 3.3], [9.43, 4.15, 10.0], [5.2, 5.39, 4.28], [7.93, 9.97, 10.19], [5.32, 10.12, 8.03], [7.9, 10.32, 7.54], [3.58, 0.64, 5.68], [7.73, 4.18, 1.85], [7.69, 3.66, 4.78], [1.67, 10.11, 2.46], [5.56, 0.82, 0.11], [4.24, 4.7, 8.0], [9.85, 6.73, 8.78], [1.38, 0.9, 7.04], [4.64, 7.83, 3.12]], "Sn": [[0.62, 9.64, 4.22], [3.86, 6.11, 2.38], [9.95, 0.42, 7.26], [4.79, 1.58, 4.21], [8.27, 5.98, 7.79], [6.54, 2.64, 1.08], [5.16, 5.26, 9.77], [8.86, 8.27, 9.66], [1.24, 6.08, 4.82], [1.49, 1.58, 2.49], [8.79, 10.37, 1.44], [3.22, 8.08, 10.26], [6.79, 0.68, 8.98], [4.18, 4.58, 5.98], [3.25, 0.08, 7.58]], "Zn": [[0.66, 10.15, 10.31], [5.99, 7.39, 4.46], [0.52, 7.43, 1.77], [2.8, 3.3, 8.25], [0.62, 5.5, 9.8], [10.55, 2.57, 10.4]]}}, "density": {"method": "The volume that VASP's r²SCAN+rVV10 gave after the learned potential's quench.", "known_error": "It was 4% from the measured density (root mean square) in 45 oxide glasses and dense films.", "g_per_cm3": 5.93}, "thermal_conductivity": {"method": "Calculated by the harmonic theory of Allen and Feldman, in r²SCAN+rVV10 without spin, by our plane-wave PAW DFT code. That relaxed the cell's atoms again at its volume, to 0.003 eV/Å, and found its force constants by perturbation theory, at 500 eV and Γ. They were interpolated to 4×4×4 wavevectors, with the long-ranged forces of the Born charges. A mode's diffusivity sums its couplings to the others by the heat flux, and we gave that sum's delta function a Gaussian's standard deviation of 1.1 meV, which is four spacings of the lower half of the modes. The modes have Bose–Einstein statistics, and the structure is frozen at every temperature. Anharmonicity, the long free paths of sound waves, any electrons' heat and a film's interfaces are left out.", "known_error": "It usually reads low, and it failed its check on films. For about 55 bulk oxide glasses at room temperature, it gave a median 0.8 of the measured value, and 0.65 to 1.1 for eight in ten. About a quarter of those were measured as diffusivities, which we multiplied by our own heat capacities. For 19 oxide and nitride films the median was 0.8 too, but that range was 0.5 to 1.6, and it predicted the changes between one laboratory's films no better than assuming none. In–Zn and In–Ga–Zn oxides read 0.45 to 0.75, and no oxide of Hf or Zr could be checked. Other temperatures are nearly unchecked, and the cold values can be much lower still, as Si₃N₄'s was at 100 K.", "at_300_k_w_per_m_k": 0.805, "along_x_y_and_z_at_300_k_w_per_m_k": [0.804, 0.797, 0.816], "by_temperature_w_per_m_k": {"100 K": 0.449, "150 K": 0.593, "200 K": 0.69, "250 K": 0.758, "300 K": 0.805, "400 K": 0.864, "500 K": 0.897, "600 K": 0.916}}, "dielectric_response": {"method": "Perturbation theory in r²SCAN+rVV10 by our DFT code, on a shifted 2×2×2 mesh, with the ions' part from the harmonic modes at Γ. One soft mode can dominate that part in a cell.", "known_error": "These weren't themselves checked against measurements. In 356 oxide cells both constants were a median 2% above those of a method in VASP, whose static constant erred by about 25% against measured oxides. That one was 1.6 to 1.8 times too high for five of nine films with much La or Zr, and only 0.4 to 0.6 of the four highest measured constants, those of Nb₂O₅, SrTa₂O₆, LaLuO₃ and a bismuth borate.", "electronic_dielectric_constant": 3.96, "static_dielectric_constant": 16.0, "mean_born_charges_e": {"Ga": 3.04, "O": -2.03, "Sn": 3.99, "Zn": 2.18}}, "run_times": ["r²SCAN+rVV10 relaxation, perturbation theory with a field and Allen–Feldman sums in our DFT code (97 atoms): 605 s on 16 vCPUs (AMD EPYC)."]}